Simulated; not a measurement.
{"fragment": "HN(CH3)2", "formula": "C2H7N", "face": "CoSi₂(111)", "about": "Part of a network of reactions for the thermal atomic layer deposition of CoSi2 on itself. The slab was cut from the crystal at rev-vdW-DF2's lattice (a = 5.349 Å), and is 10.7 Å thick, with its lowest 50% of atoms held and Si outermost. In rev-vdW-DF2 it had the lowest surface energy of 18 endings of 9 low-index faces that aren't polar, each in its smallest cell, at chemical potentials midway between those of the film's equilibria with its two neighbouring solids. In rev-vdW-DF2's tests of this slab with Cl, CO and an adatom, a finer k-mesh than the energies' moved an energy of adsorption by up to 0.02 eV (1.6%), a wider cell (where the site was the same) by 0.01 eV (1.2%), and more held layers by 0.09 eV (7.5%), where the percentages are of those energies' mean size.", "method": "Plane-wave PAW DFT. rev-vdW-DF2 made the structures and vibrations, from starts that learned potentials proposed, and r²SCAN+rVV10, optB88-vdW and RPBE are single points on those structures. optB88-vdW is close kin to rev-vdW-DF2, so their agreement shows little, and RPBE has no dispersion, so it binds large fragments too weakly. A star marks what is adsorbed. Each fragment is alone in its cell on a clean face, where a film that grows is crowded and rough. Energies are electronic, with no zero-point energy unless they say so. The slab is Co36Si72, with its lowest 54 atoms held, in a cell of 1.12 nm² by 27.5 Å, with a dipole correction. Its k-mesh is 2×2 shifted for structures and 3×3 shifted for energies, which are extrapolated from a Gaussian smearing of 0.2 eV. Each energy had a search for lower electronic states. rev-vdW-DF2's also tested for a magnet, and the other methods have spin only where it found one. Free molecules and solids were relaxed in rev-vdW-DF2 too, in cells and meshes of their own, and each method has one cutoff for them and the slab. Atoms count as bonded within 1.22 times the sum of their covalent radii plus 0.1 Å, and hollows of different stacking aren't told apart. Wavenumbers are with the slab held still, so by the reduced mass the stretch of a bond to one of its atoms is too low, by up to about half where that atom is much the lighter.", "search": "The learned potential PET-MAD relaxed 112 starts, which were made by docking it at random sites. It then tried 64 changes to the lowest. Another learned potential relaxed 144 more starts. DFT relaxed 3 of the proposed structures.", "known_errors": ["Against 9 binding energies of H, O and small molecules on Ru, Rh and Ir, derived from measurements, the mean absolute error was 0.33 eV (29% of the mean size) in rev-vdW-DF2, 0.49 (43%) in r²SCAN+rVV10, 0.33 (29%) in optB88-vdW and 0.29 (25%) in RPBE. In rev-vdW-DF2, all of them were too strong. RPBE's error is mostly that of NH₃ and two alkanes, which it binds too weakly or not at all. In rev-vdW-DF2, 7 differences between them of over 0.2 eV (0.61 on average) were 25% off, and 100% had the right sign. So rev-vdW-DF2 missed our pass mark (0.2 eV and 25%, with differences under 50% off and 85% right in sign). Trends between faces are barely tested. No measured case had a halogen, a precursor or a large ligand, or was on Mo or a compound.", "A random 75 early fragments were searched again, about three times as hard and from another seed. In rev-vdW-DF2 that found a state over 0.1 eV lower (3% of a mean formation energy) in 6 of them, by at most 0.8 eV. The larger ones among them had had about 50 to 65 starts on PET-MAD, where later ones have 112."], "adsorption_energy_eV": {"reaction": "HN(CH3)2(g) → HN(CH3)2*", "rev-vdW-DF2": -1.24, "r²SCAN+rVV10": -1.45, "optB88-vdW": -1.25, "RPBE": -0.47, "range": "0.98 eV, 89% of their mean size (0.21 eV without RPBE)", "signs": "agree"}, "formation_energy_eV": {"reaction": "2 CH4(g) + NH3(g) → HN(CH3)2* + 2 H2(g)", "rev-vdW-DF2": 0.65, "r²SCAN+rVV10": 0.67, "optB88-vdW": 0.63, "RPBE": 1.72, "range": "1.09 eV, 119% of their mean size (0.04 eV without RPBE)", "signs": "agree"}, "desorption": {"about": "Whole, by detailed balance with an ideal gas, assuming that every collision sticks with no barrier, on 15 sites a nm². It may react sooner. The adsorbate's atoms vibrate harmonically on a rigid slab, with imaginary modes and those under 50 cm⁻¹ raised to that, which understates the entropy of what is loosely bound.", "°C": [200, 300, 400], "rev-vdW-DF2_zero_point_change_on_adsorbing_eV": 0.08, "free_energy_of_adsorption_at_10_Pa_eV": {"rev-vdW-DF2": [0.07, 0.33, 0.58], "r²SCAN+rVV10": [-0.13, 0.13, 0.38], "optB88-vdW": [0.06, 0.32, 0.57]}, "log10_rate_constant_per_s": {"rev-vdW-DF2": [4.9, 6.9, 8.3], "r²SCAN+rVV10": [2.7, 5.1, 6.8], "optB88-vdW": [4.8, 6.8, 8.3], "range": [2.2, 1.8, 1.5]}, "unbound_at_this_structure_or_too_weakly_bound_for_a_rate_in": ["RPBE"]}, "in_rev-vdW-DF2": {"bonded": "N to 1 Si", "bonds_to_the_slab_Å": {"N5–Si(s)": [2.02]}, "own_bonds_Å": {"C1–N5": 1.49, "N5–C7": 1.49}, "bader_charge_e": -0.01, "bader_charges_e": {"C1": 0.28, "N5": -1.15, "C7": 0.28}, "work_function_eV": {"clean": 5.15, "with_it": 3.96}, "largest_move_of_a_slab_atom_Å": 0.04, "wavenumbers_cm-1": "46 70 101 186 212 228 242 393 428 861 991 1013 1025 1093 1191 1235 1362 1381 1407 1427 1432 1444 1450 2946 2948 3019 3024 3036 3046 3285", "structure_Å": "C1 0.00 0.00 2.69; H2 0.18 -0.15 3.76; H3 -0.85 0.68 2.53; H4 -0.21 -0.96 2.20; N5 1.20 0.61 2.06; H6 1.99 -0.04 2.15; C7 1.54 1.90 2.71; H8 1.61 1.76 3.80; H9 2.50 2.26 2.32; H10 0.75 2.63 2.48; Si(s) 1.06 0.73 0.04"}, "run_times": ["a search for a fragment's poses with the learned potential PET-MAD (118 atoms): 795 s on 16 vCPUs (Intel Xeon).", "relaxations with a learned potential, and not DFT (118 atoms): 8 s on one shared H100.", "rev-vdW-DF2 relaxation of a slab, 4 runs (108 to 118 atoms): 32 to 334 s each on 16 vCPUs (AMD EPYC).", "rev-vdW-DF2 single point on a slab, with a search for lower electronic states, 3 runs (108 to 118 atoms): 19 to 503 s each on 16 vCPUs (AMD EPYC).", "r²SCAN+rVV10 single point on a slab, with a search for lower electronic states, 2 runs (108 to 118 atoms): 115 to 245 s each on 16 vCPUs (AMD EPYC).", "optB88-vdW single point on a slab, with a search for lower electronic states, 2 runs (108 to 118 atoms): 45 to 85 s each on 16 vCPUs (AMD EPYC).", "RPBE single point on a slab, with a search for lower electronic states, 2 runs (108 to 118 atoms): 34 to 67 s each on 16 vCPUs (AMD EPYC).", "rev-vdW-DF2 force constants of an adsorbate by finite differences in the DFT code, 2 runs (118 atoms): 779 to 1,019 s each on 16 vCPUs (AMD EPYC)."]}